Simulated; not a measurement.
{"formula": "RaSr2S3", "space_group": "P-3m1", "property": "refractive index and optical absorption", "method": {"name": "r²SCAN+rVV10 by independent particles, moved to HSE06's gap, without excitons, local fields, phonons or spin–orbit coupling", "program": "dft", "known_error": "In our tests on 54 crystals with direct gaps over 1.2 eV, it missed the refractive index measured below the gap by 3% on average, while Abbe numbers were about a quarter too high, and absorption near the edge was often only half the measured."}, "notes": ["The onsets share the error of HSE06's gap. In our tests on 150 semiconductors to which it gave 1 to 4 eV, HSE06 missed the measured gap by 0.3 eV on average, and was up to about 1 eV too narrow in ionic ones.", "The remaining notes are on the crystal's structure and ground state.", "Nearly all the compounds of Ra from which the hull is built are copies of like elements' compounds, so a missing competing phase is likelier than usual.", "The gap in r²SCAN+rVV10 is typically 20 to 30% too narrow, by our tests."], "caution": "Some of these results are doubtful; see the notes after them.", "structure": {"cell": {"a": 4.375, "c": 10.809}, "sites": [["Ra", "1a", 0, 0, 0], ["Sr", "2d", "1/3", "2/3", 0.343], ["S", "1b", 0, 0, 0.5], ["S", "2d", "1/3", "2/3", 0.8136]], "relaxed_in": "r²SCAN+rVV10", "starting_structure": "a guess, made by putting other elements into another crystal's structure, with its cell estimated from like compounds, by learned potentials and a fit to DFT's volumes"}, "values": {"refractive_index_at_long_wavelengths": 2.09, "electronic_permittivity": 4.36, "refractive_index_at_589_nm": 2.17, "refractive_index_at_589_nm_by_polarisation": {"across c": 2.17, "along c": 2.18}, "birefringence_at_long_wavelengths": 0.01, "birefringence_at_589_nm": 0.014, "abbe_number": 17, "onset_of_direct_absorption_at_1_per_μm_eV": 3.59, "onset_above_band_gap_eV": 0.34, "onset_of_direct_absorption_at_10_per_μm_eV": 3.82, "direct_absorption_at_589_nm_per_μm": 0, "efficiency_of_an_ideal_solar_cell_0.5_μm_thick_by_direct_absorption_percent": 0.8}, "ground_state": {"method": "r²SCAN+rVV10", "program": "dft", "energy_above_hull_meV_per_atom": 25, "magnetic_order": "none"}, "notes_on_the_results": {"notes": ["Every transition is moved up by 0.63 eV, which makes the least direct gap 3.59 eV, as in HSE06. The band gap in HSE06 is 3.25 eV, and without phonons nothing is absorbed between the two.", "The transition across r²SCAN+rVV10's least direct gap, at M, is allowed: its Kane energy 2|p|²/m is 1.41 eV, as a mean over polarisations (0.68 across c and 2.9 along c). Another strong transition lies only 0.05 eV higher, and isn't counted.", "The polarisations' onsets lie close together: their spread, from where one reaches 1 per μm to where all do, is 0.02 eV.", "Up to 11 eV, the mean ε₂, smoothed by 0.1 eV, has a peak of 6.5 at 8.3 eV.", "Spin–orbit coupling, which is left out, narrows the least direct gap by 0.10 eV, and may move the onsets by as much."]}, "run_times": {"this_property": ["HSE06 single point with band energies (6 atoms, 81 k-points, bands at 3 k-points): 15 s on 16 vCPUs (Intel Xeon).", "r²SCAN+rVV10 single point with independent-particle optics, 2 runs (6 atoms, 144 k-points): 21 s (1 k-point for the optics, 29 empty bands) and 2.8 min (48 empty bands, k·p interpolation between the k-points) on 4 vCPUs (Intel Xeon).", "Together these used 17 vCPU-minutes."]}}